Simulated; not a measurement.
{"formula": "CaCr2Se4", "space_group": "P2/m", "property": "refractive index and optical absorption", "method": {"name": "r²SCAN by independent particles, moved to HSE06's gap, without excitons, local fields, phonons or spin–orbit coupling", "program": "dft", "known_error": "We have no test on magnets, and in our tests on 54 other crystals with direct gaps over 1.2 eV, it missed the refractive index measured below the gap by 3% on average."}, "notes": ["In a magnet one shift for all transitions is crude, and those within an ion's own shell, which colour many such crystals, are missing.", "HSE06 can open a false gap in a magnetic chalcogenide, pnictide or intermetallic compound of V, Cr, Fe, Co or Ni that is really a metal, or make a real gap far too wide: in one of our tests three times the measured one.", "The onsets share the error of HSE06's gap. In our tests on 44 magnetic insulators of 3d metals, HSE06 missed the measured gap, mostly an edge of absorption, by 0.7 eV on average, and was usually too wide.", "Coordinates of k are in the reciprocal axes of the conventional cell.", "The remaining notes are on the crystal's structure and ground state.", "r²SCAN can choose the wrong magnetic order, or give one to a crystal that really has none."], "caution": "The crystal's structure or ground state is in some doubt; see the notes after the results.", "values": {"refractive_index_at_long_wavelengths": 2.87, "electronic_permittivity": 8.25, "refractive_index_at_589_nm": 3.25, "refractive_index_at_589_nm_by_polarisation": {"at 46° from c": 2.91, "along b": 3.26, "at 28° from a": 3.56}, "birefringence_at_long_wavelengths": 0.267, "birefringence_at_589_nm": 0.649, "abbe_number": null, "onset_of_direct_absorption_at_1_per_μm_eV": 1.7, "onset_above_band_gap_eV": 0.69, "onset_of_direct_absorption_at_10_per_μm_eV": 1.9, "direct_absorption_at_589_nm_per_μm": 10, "efficiency_of_an_ideal_solar_cell_0.5_μm_thick_by_direct_absorption_percent": 14.5}, "structure": {"cell": {"a": 6.394, "b": 3.782, "c": 6.95, "beta": 107.52}, "sites": [["Ca", "1a", 0, 0, 0], ["Cr", "1f", 0, 0.5, 0.5], ["Cr", "1g", 0.5, 0, 0.5], ["Se", "2m", 0.2363, 0, 0.7071], ["Se", "2n", 0.2689, 0.5, 0.2911]], "relaxed_in": "r²SCAN", "starting_structure": "a calculated one, made by putting other elements into a structure from the Materials Project or the Crystallography Open Database and relaxing it with the learned potential PET-OMat"}, "ground_state": {"method": "r²SCAN", "program": "dft", "energy_above_hull_meV_per_atom": 32, "magnetic_order": "ferromagnetic", "kind_of_order_is_decided_in_this_method": false}, "notes_on_the_results": {"notes": ["Every transition is moved up by 0.60 eV, which makes the least direct gap 1.67 eV, as in HSE06. The band gap in HSE06 is 1.01 eV, and without phonons nothing is absorbed between the two.", "The transition across r²SCAN's least direct gap, at a point near k = (0.23, 0.21, 0.21), is weak: its Kane energy 2|p|²/m is 0.30 eV, as a mean over polarisations. The first transition at that point whose mean Kane energy is 1 eV or more lies 1.05 eV higher.", "Some polarisation reaches 1 per μm at 1.68 eV, and at 1.78 eV all of them do, a spread of 0.10 eV. The first polarisation lies nearly perpendicular to the bc plane and the last at 11° from c, 88° apart.", "Up to 9 eV, the mean ε₂, smoothed by 0.1 eV, has peaks of 7.7 at 3.2 eV and 8.3 at 4.6 eV.", "Light of 589 nm lies above the direct gap, so the index there is the real part of a complex one, which we haven't tested and which can change fast with the wavelength. The mean index doesn't rise from 656 nm to 486, where it is 3.55 and 3.51, so it has no Abbe number.", "Sunlight (AM1.5G) offers 47.8 mA/cm² above the band gap of 1.01 eV, of which a film 500 nm thick on a mirror, with no reflection at its front, absorbs 22.6 by direct transitions. With only the radiative loss of a perfect absorber with that gap, a film's efficiency would be 14.5%. With so indirect a gap a real film also absorbs with a phonon's help, as silicon does, and could be far more efficient.", "The remaining notes are on the crystal's structure and ground state.", "The magnetic order is undecided, since the lowest states are too close to rank with confidence.", "The gap depends on the order: in r²SCAN and on the same k-points, another state, with opposed spins and no net moment, has a gap that is 0.22 eV wider.", "Without a U, the gap in r²SCAN of a compound with moments on an open d shell can be several times too narrow."]}, "run_times": {"this_property": ["HSE06 single point with band energies, 2 runs (7 atoms, 50 k-points, bands at 8 k-points, spin-polarised): 25 to 33 s each on 16 vCPUs (AMD EPYC).", "PBEsol+U single point, 4 runs (7 atoms, 16 k-points, spin-polarised): 7 to 9 s each on 4 vCPUs (AMD EPYC), summing to 34 s.", "PBEsol+U search for the lowest filling of the orbitals (7 atoms, 16 k-points, spin-polarised, light settings): 25 s on 4 vCPUs (AMD EPYC).", "PBEsol+U single point, 2 runs (7 atoms, 16 k-points, spin-polarised): 8 to 10 s each on 4 vCPUs (AMD EPYC).", "r²SCAN single point with independent-particle optics (7 atoms, 240 k-points, 120-point k-mesh for the optics, 100 bands, k·p interpolation between the k-points, spin-polarised): 88 s on 4 vCPUs (AMD EPYC).", "r²SCAN single point with independent-particle optics (7 atoms, 240 k-points, 1 k-point for the optics, 26 empty bands, spin-polarised): 72 s on 4 vCPUs (AMD EPYC).", "Together these used 31 vCPU-minutes."]}}